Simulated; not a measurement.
{"property": "capture of carriers at a defect's level", "host": "zinc-blende GaP", "formula": "GaP", "space_group": "F-43m", "defect": "Hg on a site of Ga", "symbol": "Hg_Ga", "level": "(0/-1)", "series": ["Capture at the levels of Hg_Ga in zinc-blende GaP", "Capture at the (0/-1) level of Hg_Ga in zinc-blende GaP, alone and with a neighbouring defect", "Capture at the (0/-1) level of defects on a site of Ga in zinc-blende GaP", "Capture at the (0/-1) level of Hg on a cation's site, in several hosts"], "method": "Every value is calculated by DFT, and not measured, in our plane-wave PAW DFT code. Each is under its method's name: the screened hybrid HSE06; DD-r²SCAN, which is r²SCAN with a share of 1/ε∞ = 0.107 of unscreened exact exchange; the middle-range hybrid HISS; or plain r²SCAN, whose gap is too narrow. The cell has 216 sites, on r²SCAN's lattice, with one mean-value k-point and smooth cutoffs centred on 330 eV (HSE06 and HISS) and 390 eV (DD-r²SCAN and r²SCAN). Each charge's start came from a search of many sites, shapes and spins in r²SCAN and HSE06. HSE06 relaxed those starts. To find two states that a downhill path joins, one charge's structure is then given the other charge and relaxed. Each method relaxed both states at those spins, and followed each along the line through the minima, with closed shells kept unpolarised. Lower electronic states were searched for at both minima's structures, and not at the other points. The points take a looser SCF tolerance than the default, which moved a test's energy by under 0.2 meV. Where the carrier leaves its orbital on the defect, the difference of the two curves is extended as a straight line. Levels have Kumagai and Oba's correction (Phys. Rev. B 89, 195205), and count from that method's own band edges. The ions beyond the cell are added, as a second vibration that a point charge displaces, to the relaxation energies, Huang–Rhys factors, light, barriers and cross-sections. Cross-sections follow Alkauskas, Yan and Van de Walle (Phys. Rev. B 90, 075202), on each method's anharmonic curves. All take HSE06's electron–phonon coupling with the bands within 26 meV of the edge, uncorrected for the cell's charge, and a point charge's Sommerfeld factor at HSE06's harmonic mean mass. That analysis is by our own code. There is no spin–orbit coupling, dispersion term, vibrational entropy or narrowing of the gap by vibrations.", "lab_check": {"result": "This kind missed most of the marks that were set before it was compared with measurements. Only its levels passed. The figures are HSE06's, mostly for Si, Ge and GaN, and no gate oxide or silicon nitride was checked.", "levels": "Passed in HSE06 and DD-r²SCAN, and missed in the other two. 55 of 57 were found, and missed by 0.13 eV on average (10% of the gap), and by up to 0.67. DD-r²SCAN's missed by 0.13, HISS's by 0.18 and r²SCAN's by 0.28. Differences within a host missed by 0.14 eV, which is 90% of their mean size, though those over 0.2 eV had the right sign in 93% of pairs. The only three in oxides (Ga₂O₃ and ZnO) were all about 0.4 eV too shallow (34 to 71% of their depth). HSE06's gaps of GaN and AlN are 8% too narrow, and the other hybrids' 5 to 16% too wide. Oxides' gaps may be further off.", "relaxation_energies": "Missed. 20 were too large by 0.17 eV on average (53% of the measured mean), as an offset and not a factor, and the other hybrids' were larger still. In GaN about 0.07 eV of that comes from how the measured ones are defined. Changes within a host were good to 28%, and those over 0.1 eV had the right sign in 96% of pairs. Ten phonon energies were 37% too low, largely as they leave out the ions beyond the cell.", "light": "Missed. All 16 energies were too low, by 0.45 eV on average (17%; DD-r²SCAN's missed by 12% and HISS's by 11%) and by up to 1.3 in ZnO, though changes over 0.2 eV within a host all had the right sign. Ten widths in GaN were within 11% on average, but their order was unreliable.", "cross_sections": "Missed badly. 30 of 44 got a value. The 16 that release under three times their relaxation energy were off by a median factor of 10, and by up to 10⁵. The other 14 were off by a median factor of about 6,000, and by up to 10¹⁰ or more, nearly all too low, as were all 7 at attractive centres.", "barriers": "Missed. The cross-sections' own had a value for only 11, which missed by 0.02 eV on average, or as much as their size. Of the 16 classical barriers on the curves, 8 were under 0.1 eV, and the rest were 0.12 to 2.3 eV. So a high barrier or a small cross-section here doesn't show that the real capture is slow."}, "known_error": "A random sample, of 69 levels of 25 defects, was repeated in HSE06 in a cell about twice as large, at one k-point. In gaps over 2 eV the levels moved by 0.3% of the gap on average, the relaxation energies by 1.5% of their mean and the barriers by 5% of theirs. In narrower gaps those were 1.3%, 7% and 27%, the last mostly in a few cases. Cross-sections typically moved under twofold, but at worst by over 10⁵ (in Ge). By the later, fuller set of those repeats, about one in nine distances between the minima, and one in seven Huang–Rhys factors, moved by 10% or more. Searching 26 crossings in all coordinates changed their barriers by about 20% of their mean, and lowered 5 by over 0.1 eV. In a small cell, VASP's HSE06 repeated 172 sums of the two relaxation energies to 0.3% of their mean in the wider gaps, and to 0.5% in the narrower. In one more it ended in another electronic state, and was 55% higher. A barrier that rests on an extended curve is rough. Searching 47 defects again, with three times the random moves, found a state that was over 0.1 eV lower at 5 of their 154 stable charges (3%), all in oxides.", "definitions": "Q is the mass-weighted distance along the straight line from the higher charge's minimum (x = 0) to the lower's (x = 1). A charge's relaxation energy is its energy at the other's structure above its own minimum. Its phonon energy is from the cell's curvature along Q about that minimum, and its Huang–Rhys factor counts the phonons in its relaxation. A barrier on the curves is the least classical energy at which the two states meet, with the carrier at its band's edge. Tunnelling or a crossing off the line can make a real activation energy far lower, and a repulsive centre's field adds to it. Marcus's is (released − λ)²/4λ, for the mean relaxation energy λ, where the two are within twofold. A capture is inverted if it releases more than the final charge's relaxation energy. Light's energies are vertical ones, between the level and that band's edge. They're given where they lie in the gap and both charges keep the carrier on the defect, and don't show that it glows. A width is at half height, for a Gaussian. It takes one vibration along the line for all those in the cell, and so is narrower than they would give wherever soft and stiff ones both take part. A cross-section is for direct capture by many phonons alone, into one final structure, and is the coefficient over √(3kT/m), with the density-of-states mass. It leaves out capture through excited or hydrogen-like states, other vibrations, Auger capture and light, so a real one can be far larger. The carrier is taken to be in its band, though many oxides trap holes by themselves. A host's atom between the sites, with an empty site beside it, has sometimes just swung aside by about 1 Å, with its bonds whole. A small v is a vacancy.", "notes_with_values_in_HSE06_unless_they_name_another_method": ["Some of these results are doubtful; see the notes after them."], "band_gap_eV": {"HSE06": 2.26, "DD-r²SCAN": 2.35, "HISS": 2.54, "r²SCAN": 1.85}, "level_above_valence_band_eV": {"HSE06": 0.18, "DD-r²SCAN": 0.25, "HISS": 0.22}, "distance_between_the_minima_u½Å": {"HSE06": 1.2, "DD-r²SCAN": 1.06, "HISS": 2.04}, "longest_move_of_an_atom_Å": {"HSE06": 0.05, "DD-r²SCAN": 0.04, "HISS": 0.11}, "part_of_each_relaxation_energy_from_ions_beyond_the_cell_eV": 0.02, "states": [{"charge": 0, "net_spin_μB": 1, "structure_in_HSE06": "One Hg lies on a 4-fold site of Ga, with 4 P at 2.47 to 2.55 Å.", "relaxation_is_a_rough_one_from_an_extended_curve_in": "HISS", "relaxation_energy_eV": {"HSE06": 0.06, "DD-r²SCAN": 0.05, "HISS": 0.11}, "phonon_energy_meV": {"HSE06": 14, "DD-r²SCAN": 15, "HISS": 13}, "Huang_Rhys_factor": {"HSE06": 3.0, "DD-r²SCAN": 2.5, "HISS": 7.6}}, {"charge": -1, "net_spin_μB": 0, "structure_in_HSE06": "One Hg lies on a 4-fold site of Ga, with 4 P at 2.49 Å.", "relaxation_energy_eV": {"HSE06": 0.08, "DD-r²SCAN": 0.07, "HISS": 0.16}, "phonon_energy_meV": {"HSE06": 18, "DD-r²SCAN": 18, "HISS": 17}, "Huang_Rhys_factor": {"HSE06": 3.5, "DD-r²SCAN": 2.9, "HISS": 8.6}}], "electron_capture": {"reaction": "Hg_Ga(0) + e⁻ → Hg_Ga(-1)", "centre": "neutral", "energy_released_eV": {"HSE06": 2.08, "DD-r²SCAN": 2.11, "HISS": 2.32}, "barrier_rests_on_an_extended_curve_in": "HSE06, DD-r²SCAN and HISS", "barrier_on_the_curves_eV": {"HSE06": "over 2.5", "DD-r²SCAN": "over 2.5", "HISS": "over 2.5"}, "Marcus's_barrier_eV": {"HSE06": "over 2.5", "DD-r²SCAN": "over 2.5", "HISS": "over 2.5"}, "emitted_light_eV": {"HSE06": 2.01, "DD-r²SCAN": 2.04, "HISS": 2.15}, "its_width_at_0_K_eV": {"HSE06": 0.11, "DD-r²SCAN": 0.11, "HISS": 0.15}, "absorbed_light_that_frees_the_carrier_eV": {"HSE06": 2.14, "DD-r²SCAN": 2.16}, "doubts_on_the_cross_section": "In HSE06 the capture releases over three times its relaxation energy, where one vibration gives far too little, and other routes usually take over.", "direct_multiphonon_cross_section_at_300_K_cm²": {"HSE06": "under 1e-24", "DD-r²SCAN": "under 1e-24", "HISS": "under 1e-24"}, "in_HSE06": {"coupling_eV_per_u½Å": 0.0016, "coupling_taken_at": "Hg_Ga(0)", "Sommerfeld_factor_at_300_K": 1.0}}, "hole_capture": {"reaction": "Hg_Ga(-1) + h⁺ → Hg_Ga(0)", "centre": "attractive", "energy_released_eV": {"HSE06": 0.18, "DD-r²SCAN": 0.25, "HISS": 0.22}, "barrier_rests_on_an_extended_curve_in": "HSE06, DD-r²SCAN and HISS", "barrier_on_the_curves_eV": {"HSE06": 0.07, "HISS": 0.03}, "Marcus's_barrier_eV": {"HSE06": 0.04, "DD-r²SCAN": 0.14, "HISS": 0.01}, "emitted_light_eV": {"HSE06": 0.12, "DD-r²SCAN": 0.19}, "its_width_at_0_K_eV": {"DD-r²SCAN": 0.09}, "absorbed_light_that_frees_the_carrier_eV": {"HSE06": 0.25, "DD-r²SCAN": 0.31, "HISS": 0.39}, "no_cross_section": "No usable electron–phonon coupling was obtained."}, "agreement_between_methods": {"the_level_lies": {"in the gap's lower half": "HSE06, DD-r²SCAN and HISS"}, "the_lower_barrier_on_the_curves_is": {"the hole's": "HSE06, DD-r²SCAN and HISS"}, "the_electron's_capture_is": {"inverted": "HSE06, DD-r²SCAN and HISS"}, "the_hole's_capture_is": {"inverted": "HSE06, DD-r²SCAN and HISS"}, "range_of_λ_among_the_hybrids_as_percent_of_its_mean": 88}, "atoms_in_HSE06": {"orbital_that_takes_the_carrier": "By Löwdin's projections at x = 0.5 and one k-point, which can make like atoms differ, it has 17% on P4 (mostly p), and 29% on the half of the atoms that is furthest from the defect.", "bonds_and_near_distances_that_change_most_Å_from_0_to_-1": ["P4–Hg1 2.549 → 2.489", "Ga1–P3 2.349 → 2.322", "Ga2–P2 2.348 → 2.322", "Ga3–P4 2.341 → 2.322", "Ga4–P4 2.340 → 2.322", "P1–Hg1 2.470 → 2.487"], "columns": "atom | place at x = 0, in Å from the defect's middle | move to x = 1, in Å | moments at x = 0 and 1, in μB | Bader charges likewise", "nearest_atoms": ["Hg1 | 0.00 0.00 0.00 | -0.03 -0.03 0.03 | 0.07 0.00 | 0.18 0.17", "P1 | -1.48 1.40 -1.40 | 0.01 0.00 0.00 | 0.02 0.00 | -0.83 -0.85", "P2 | 1.40 -1.50 -1.39 | 0.01 0.03 -0.01 | 0.05 0.00 | -0.82 -0.85", "P3 | 1.40 1.39 1.50 | 0.01 0.01 -0.03 | 0.05 0.00 | -0.82 -0.85", "P4 | -1.45 -1.48 1.48 | -0.01 0.01 -0.01 | 0.17 0.00 | -0.78 -0.85", "Ga1 | 2.70 2.70 0.05 | 0.01 0.01 0.01 | 0.01 0.00 | 0.97 0.97", "Ga2 | 2.71 -0.05 -2.70 | 0.01 -0.01 -0.01 | 0.01 0.00 | 0.97 0.97", "Ga3 | -2.75 -2.77 0.02 | -0.01 -0.01 0.04 | 0.01 0.00 | 0.96 0.97", "Ga4 | -2.75 -0.02 2.77 | -0.01 -0.04 0.01 | 0.01 0.00 | 0.96 0.97"]}, "curves_in_HSE06": {"columns": "x | Q in u½Å | the cell's energy in eV above its own minimum, of Hg_Ga(0) | of Hg_Ga(-1). Brackets mark a point that the curve leaves out, as one charge's electrons are changing their state there or before it, and a dash one that wasn't obtained.", "points": ["-8.18 | -9.85 | 2.594 | (3.869)", "-6.03 | -7.26 | 1.400 | (2.344)", "-4.01 | -4.83 | 0.610 | 1.232", "-1.99 | -2.40 | 0.146 | 0.455", "0.00 | 0.00 | 0.000 | 0.053", "0.25 | 0.30 | 0.002 | 0.030", "0.50 | 0.60 | 0.009 | 0.013", "0.75 | 0.90 | 0.020 | 0.003", "1.00 | 1.20 | 0.035 | 0.000", "2.62 | 3.15 | (0.201) | 0.146", "4.25 | 5.12 | – | 0.616", "5.83 | 7.02 | – | 1.420", "7.40 | 8.92 | – | 2.626"]}, "host_crystal": {"primitive_cell_Å": ["2.7260 -2.7260 0.0000", "-2.7260 0.0000 -2.7260", "2.7260 2.7260 0.0000"], "supercell_matrix": [[-3, -6, -3], [-3, 0, 3], [-3, 0, -3]], "nearest_image_Å": 16.4, "means_over_directions_in_r²SCAN": {"optical_permittivity": 9.38, "static_permittivity": 11.4, "mean_longitudinal_optical_phonon_meV": 49}, "masses_of_one_band_and_valley_in_HSE06": {"electron": {"density_of_states": 0.38, "harmonic_mean": 0.3}, "hole": {"density_of_states": 0.66, "harmonic_mean": 0.23}}}, "notes_on_the_results": {"notes_with_values_in_HSE06_unless_they_name_another_method": ["In HSE06 part of the carrier's orbital lies far from the defect's middle, so its values may depend on the cell's size.", "In DD-r²SCAN the carrier's orbital reaches across much of the cell, so its values may depend on the cell's size.", "In r²SCAN a carrier spread over the cell on relaxing, so there are no values.", "In this host bonds that should be equal can come out slightly unequal. "]}, "run_times": ["HSE06 relaxation and search for lower electronic states in our DFT code, 3 runs (216 atoms): 24 to 43 s each on one H100.", "HSE06 in our DFT code: both charges' relaxations, the points of both curves, and the searches for lower electronic states (216 atoms): 241 s on one H100.", "HSE06 relaxation of the perfect supercell, and band edges in the primitive cell, in our DFT code (216 atoms): 15 s on one H200.", "HSE06 electron–phonon couplings with the band edges in our DFT code (216 atoms): 228 s on one H100.", "DD-r²SCAN in our DFT code: both charges' relaxations, the points of both curves, and the searches for lower electronic states (216 atoms): 312 s on one H100.", "DD-r²SCAN relaxation of the perfect supercell, and band edges in the primitive cell, in our DFT code (216 atoms): 14 s on one H100.", "HISS in our DFT code: both charges' relaxations, the points of both curves, and the searches for lower electronic states (216 atoms): 273 s on one H100.", "HISS relaxation of the perfect supercell, and band edges in the primitive cell, in our DFT code (216 atoms): 50 s on one H200.", "r²SCAN in our DFT code: both charges' relaxations, the points of both curves, and the searches for lower electronic states (216 atoms): 1,340 s on 32 vCPUs (AMD EPYC 9755).", "r²SCAN relaxation of the perfect supercell, and band edges in the primitive cell, in our DFT code (216 atoms): 40 s on 32 vCPUs (AMD EPYC 9755)."]}